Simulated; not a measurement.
{"film": "CoSi2", "face": "CoSi₂(110)", "precursor": "Co(acac)3", "co_reactants": ["SiH3N(CH3)2"], "abbreviations": {"Hacac": "acetylacetone (enol), C5H8O2", "acac": "acetylacetonate, C5H7O2"}, "about": "A calculated cycle of thermal atomic layer deposition (ALD), in growth on one face of the film itself, so it says nothing of nucleation on another material. Its values are calculated, and use a measurement only where they say so. The precursor and the process may never have been tried, and volatility wasn't calculated. * marks an adsorbed species, (g) a gas and (s) a solid. Formulas show which atoms are joined, and no multiple bonds.", "caveat": "In rev-vdW-DF2's tests of this slab with Cl, CO and an adatom, a finer k-mesh than the energies' moved an energy of adsorption by up to 0.03 eV (1.8%), a wider cell (where the site was the same) by 0.02 eV (1.3%), and more held layers by 0.03 eV (1.8%), where the percentages are of those energies' mean size.", "series": ["Thermal ALD on CoSi₂(110) with SiH3N(CH3)2, in which the metal's precursor changes", "Thermal ALD on CoSi₂(110) from Co(acac)3, in which the co-reactant changes", "Thermal ALD from Co(acac)3 and SiH3N(CH3)2, in which the film or its face changes"], "conditions": "Co(acac)3 at 10 Pa for 2 s, then SiH3N(CH3)2 at 100 Pa for 10 s, each followed by 5 s in vacuum.", "method": {"slab": "The slab was cut from the crystal at rev-vdW-DF2's lattice (a = 5.349 Å), and is 7.6 Å thick, with its lowest 60% of atoms held and Co and Si outermost. In rev-vdW-DF2 its surface energy is 16% above that of the lowest face that was tried, (111), at chemical potentials midway between those of the film's equilibria with its two neighbouring solids.", "dft": "Plane-wave PAW DFT in our DFT code. Each adsorbed fragment and each step was calculated alone on a slab about 11 to 14 Å wide. Learned potentials proposed poses and paths, and rev-vdW-DF2 gave the structures and the adsorbates' harmonic vibrations. r²SCAN+rVV10, optB88-vdW and RPBE are single points on those. optB88-vdW is close kin to rev-vdW-DF2, so their agreement shows little. RPBE has no dispersion, and can leave a molecule unbound on those structures, which acts as a false barrier to its landing, so its kinetics means little for bulky precursors.", "network": "The steps were listed by rule: the loss of each ligand, the scissions of small fragments, chosen transfers of H and of ligands, and the ways to volatile products. A step outside that list may be faster. A metal complex or silane that any of our cycles doses is taken only in the pose in which it lands, even where a step makes it on the face. Some have a form that is lower by 0.2 to about 2 eV, so such a step can be far too slow. A larger ligand breaks down only by the one or two routes that a rough search with the learned potential PET-MAD found easiest, and takes H in one order. That choice matters: for one Ru precursor, adding other cycles' carbon fragments cut the growth 7 to 600 times, and the precursor's own deposition thousands of times.", "rates": "Harmonic transition-state theory, on the adsorbates' own modes less a saddle's lowest, with those under 50 cm⁻¹ raised to that, and ideal gases with their full entropy. There's no tunnelling, and equivalent paths count once. Diffusion and a molecule's landing in its adsorbed state are assumed to have no barrier. An atom joins or leaves a solid, with no barrier, as a bare adatom. On a flat face a lone one usually lies well above the solid, so the last ligand may leave more easily at a real step or island. A metal atom can also do so with one of the face's O, as at a kink, and in a further run with one halogen. Either can give etching, which may or may not be real. Where DFT's layers of a compound film's own elements, or of Al or Zn, gather into islands, atoms also pass straight between those and the solids, which can speed etching as well as growth, though a step's values are a lone adatom's. Other atoms first have to leave theirs.", "simulation": "Our own mean-field rate equations, with 15 sites a nm² and nothing fitted to measurements, ran from the clean face for up to 100 cycles. Residues can go on building up for thousands, so even a growth that isn't marked as still changing may later fall, or stop. By-products never return, one with a metal, Si or B but no C or H leaves no faster than its vapour pressure in that functional allows (where it isn't also a reactant, and the calculated solids and 100 Pa of O2 can make it up; RPBE's is often many powers of ten above the others', and can give false etching), and the face keeps its structure. In a cycle, residues stay on top and block the face, and a solid that their chemical potentials favour is only noted. The precursor was also run by itself, on the steps that all its cycles on this face share, and once more with its metal's carbides, nitrides, oxides and phosphides free to grow and one atomic layer of the film within reach. Any carbon of its own can also become graphite, with no barrier, in a third such run, and in no other. In those three its own O, and its N except on a nitride, are crowded as its other fragments are. No other solid has a surface of its own, so the model can miss the growth of an oxide that ends a real window. The cycles ended sooner only where they repeated exactly, or were very slow to integrate. Any others are marked as still changing if their deposit varied by over 5% plus 0.005 atoms a nm² in the last 30, unless they swing. A swing's mean can depend on the time steps. The metal and each calculated compound of the film's two elements can grow, with no barrier to nucleation or to mixing, though a bare metal atom reaches a compound only through its pure solid, and one atomic layer of the earlier film can react in each cycle, or in the whole of a reactant's run by itself. Many windows rest on that depth. Si or B that nothing takes up stays adsorbed, so its dose limits itself by assumption. Bare foreign adatoms that are under 1e-20 a site name no solid, unless the face also holds islands of them, or bare carbon chains.", "crowding": "A fragment's binding weakens as in DFT's layers of it, or of one with the same two or more atoms other than H, and steeply beyond the densest, which a small cell can make too sharp for a large ligand. Any other, and NH3, is raised by the layer's spreading pressure times its van der Waals footprint, and if it's volatile by at most its binding. Any attraction in DFT's layers is left out, unless single atoms gather into islands. A gas with a calculated vapour pressure counts as volatile above 1e-4 Pa, a sharp switch that can itself start or stop the growth. Only this cycle's own layers lend their curves, so another cycle on this face may crowd the same fragment differently. A molecule that may lie on top of the layer takes almost no room, so one that evaporates slowly can pile up past a layer. A metal complex's saddle is raised as its reactants are, and any other by the mean of its two sides. There are no hydrogen bonds between unlike species, so NH3 and H2O are hindered too much. In 5678 of our rev-vdW-DF2 calculations of a fragment or a saddle in a layer of another, made after this rule was chosen, the mean rise was 0.52 eV, and 0.80 eV by this rule, whose mean error was 0.50 eV (77% of the rises' mean size). 40% of those layers were of O, CO, Cl or F, and 75% on pure metals. A full layer can jam, since a step's products need their whole size in it, which can give a false lack of growth. Growth can be very sensitive to those sizes: making one residue 7% smaller cut one cycle's a hundredfold, and giving fragments that differ only in H their own sizes, in place of one, moved some onsets by over 200 K, in several functionals alike. The model also assumes that H crowds only H, that bare metal atoms crowd only each other, that a co-reactant's own O, N, halogen, Si, B, Al or Zn species crowd only each other (but for O beside a halide or oxide precursor), and that all the rest crowd each other. In DFT's layers those groups do crowd each other. The assumption stands in for a real layer's defects and for reactions on top of it, so the groups' amounts can add up to more than a real face holds. One further run has a single group. Where a layer was calculated in two cells, and its lone fragment binds more strongly in the wider one than in the narrower, that gain is left out, as is any smaller repulsion."}, "checks_against_measurements": ["This model missed our pass mark against published processes (70% of each outcome right, and temperatures within 50 K, better than guessing their median and 75% in order). So did an earlier version, whose cases guided its changes. It ran at its own doses, on flat faces, and is fitted to no case, but wasn't built blind to any. Growth counted, self-limited or not, at any temperature that the paper tried, unless one foreign solid stayed favoured. The figures are rev-vdW-DF2's. Its new cases are too few for a pass. Of 6 processes that grew the metal, it grew it in 3, but all of those are just old cases with one more dose. In 6 that grew an oxide or a nitride, it grew no metal, but nothing else either. For 7 precursors, its temperatures of decomposition were a mean 219 K from the published ones (42% of the absolute temperature; +162 K with its sign), or 120 K (23%; +40 K) if their carbon can become graphite, against 85 K for guessing their median. Many of the published ones are only upper bounds, and one is disputed. On the old cases, which are no test of the changes, it grew the metal in 19 of the 24 that did (RPBE in 4, and rev-vdW-DF2 in 2 if every adsorbate crowds every other), and wrongly in 3 of the 11 that didn't. It was off by 78 K (16%; +58 K) in 18 lowest reported temperatures of growth, against 47 K for guessing, and by 267 K (50%; +255 K) in 8 of decomposition, or 126 K (24%; +37 K) with graphite, against 86 K. Temperatures outside 50 to 650 °C count as those ends, and without graphite 9 of the 15 precursors didn't decompose below 650 °C. Most of the processes that grew the metal burn the ligands of Ru, Rh or Ir, and none confirms the model's growth from a chloride, or of a silicide or an aluminide.", "The model also missed our pass mark on published processes for Co, Cu, Ni, Pt, W and four nitrides, with no silicide or aluminide among them. They were listed beforehand, but the model was then changed after runs on closely related cycles, and a few weren't calculated. In rev-vdW-DF2 it grew the metal in 13 of 15 that did (7 if every adsorbate crowds every other, and 4 in RPBE), though two of those were only a Cu precursor's own decomposition. The count stayed at 13 until more of nitrogen's steps were added, which made it 14, but that came after these results had been seen, so the gain is no test. It grew the metal in just 2 of 12 more that had been set aside as poorer tests. It grew a conducting nitride in 2 of 10 that did, and only from 450 °C. Of 28 that gave an oxide, another nitride or nothing, it wrongly grew the conductor in 11 (4 with that crowding), and nothing in 14. With O₂ or O₃ as the only co-reactant, all 12 processes of Co, Cu, Ni and W really gave oxides, but it gave the metal in 7. It was off by a mean 122 K (23% of the absolute temperature; +89 K with its sign) in 11 lowest reported temperatures of growth, most of all on the nitrides, against 79 K for guessing their median. In 11 temperatures of decomposition, many only bounds and none on Cu or Ni, it was off by 264 K (51%; +264 K), or 135 K (26%; +84 K) with graphite, against 66 K. Those figures count as 650 °C the 2 that didn't grow below that, and the 7 that didn't decompose (1 with graphite).", "Against the tabulated enthalpies of 26 whole reactions of 12 precursors (halides, carbonyls and RuO₄), for each molecule of precursor, the mean absolute error was 1.57 eV (47% of the mean size) in rev-vdW-DF2, 1.59 (47%) in r²SCAN+rVV10, 1.94 (57%) in optB88-vdW and 1.76 (52%) in RPBE. Every one was too far uphill in every method, so the methods' spread doesn't show this error. VASP repeated three of them in all but RPBE, and was a further 0.05 to 0.36 eV uphill (2% to 13% of the error). In rev-vdW-DF2, 93 differences between them of over 0.3 eV (5.1 on average) were 15% off, and 95% had the right sign. So rev-vdW-DF2 missed our pass mark (0.5 eV and 15%). For 3 that burn two precursors' ligands, the mean absolute error was 5.53 eV (8.9% of the mean size) in rev-vdW-DF2, 4.46 (7.1%) in r²SCAN+rVV10, 5.67 (9.1%) in optB88-vdW and 4.88 (7.8%) in RPBE. So rev-vdW-DF2 missed our pass mark (the same).", "Against 15 barriers of small molecules on Ru, Rh, Ir and NiAl, derived from measurements (three are those of functionals that match molecular beams, one of them RPBE), the mean absolute error was 0.41 eV (46% of the mean size) in rev-vdW-DF2, 0.50 (55%) in r²SCAN+rVV10, 0.35 (39%) in optB88-vdW and 0.16 (18%) in RPBE. On average rev-vdW-DF2 put the 7 from the gas 0.56 eV (77%) too low, the 5 splittings on the surface 0.29 eV (31%) too low and the 3 recombinations 0.28 eV (22%) too high. In rev-vdW-DF2, 29 differences between them of over 0.2 eV (0.87 on average) were 58% off, and 86% had the right sign. So rev-vdW-DF2 missed our pass mark (0.2 eV and 25%, with differences under 50% off and 85% right in sign). RPBE met it. Trends between faces are barely tested. No measured case had a halogen, a precursor or a large ligand, or was on Mo or a silicide.", "Against 9 binding energies of H, O and small molecules on Ru, Rh and Ir, derived from measurements, the mean absolute error was 0.33 eV (29% of the mean size) in rev-vdW-DF2, 0.49 (43%) in r²SCAN+rVV10, 0.33 (29%) in optB88-vdW and 0.29 (25%) in RPBE. In rev-vdW-DF2, all of them were too strong. RPBE's error is mostly that of NH₃ and two alkanes, which it binds too weakly or not at all. In rev-vdW-DF2, 7 differences between them of over 0.2 eV (0.61 on average) were 25% off, and 100% had the right sign. So rev-vdW-DF2 missed our pass mark (0.2 eV and 25%, with differences under 50% off and 85% right in sign). Trends between faces are barely tested. No measured case had a halogen, a precursor or a large ligand, or was on Mo or a compound."], "this_network": {"fragments": 108, "steps": {"with a saddle": 158, "with an estimated top": 3, "dropped, since a fragment of theirs falls apart by itself": 1}, "layers": 21}, "how_steps_are_given": "Each functional's list is the reaction energy and the barrier (electronic, in eV), and log10 of the rate constant per second at 200, 300 and 400 °C. All are for the bare face, and count from reactants that lie apart, so crowding changes them. A rate is the constant times each reactant's coverage, and a landing's is for one site at its dose's pressure. The bonds and the prefactor are rev-vdW-DF2's, and the prefactor goes with the electronic barrier at 300 °C. The lists of fastest steps rank only scissions, chosen transfers and desorption, and not additions or most other reverse steps, which may be faster.", "cycle": {"simulation": "rev-vdW-DF2's at 400 °C", "outcome": "no growth of CoSi2, with solid C favoured", "route": "A closed route for one unit of film, which doesn't run at any useful rate. It's pieced together from the commonest steps in any of that simulation's cycles, with a preference for taking up a co-reactant and for ordinary by-products.", "net": {"reaction": "Co(acac)3(g) + 2 SiH3N(CH3)2(g) → CoSi2(s) + 9/5 CH2CCCCH2(g) + 2 CH3NCH2(g) + 6 CO(g) + 109/10 H2(g)", "electronic energy, and free energy at 200, 300 and 400 °C with each gas at 1 bar, in eV": {"rev-vdW-DF2": [18.19, 3.58, 1.08, -1.44], "r²SCAN+rVV10": [20.62, 6.02, 3.51, 0.99], "optB88-vdW": [18.19, 3.58, 1.08, -1.44], "RPBE": [15.23, 0.62, -1.88, -4.4]}, "agreement": "The functionals disagree on the sign at 300 °C, where they differ by up to 5.39 eV, or 286% of its mean size.", "by_other_methods": {"about": "Enthalpy at 298 K, partly from measurement. The gases and the solid's free atoms are in each method, in Gaussians, with rev-vdW-DF2's vibrations. The atoms condense by their elements' measured enthalpies of sublimation (CRC Handbook, 2000), and a compound forms from its elements in rev-vdW-DF2. It has no spin–orbit coupling, whose lowering of a heavy atom would put deposition further downhill. No rate or simulation uses it. Against the tabulated enthalpies of 12 reductions of gaseous halides and oxides by H₂, the mean absolute error was 0.46 eV (20% of the mean size) in ωB97M-V, 0.55 (23%) in ωB97M(2) and 0.35 (15%) in CCSD(T). So ωB97M-V missed our pass mark (0.5 eV and 15%). On the 26 reactions by which the slabs' methods were checked, the mean absolute error was 0.72 eV (21% of the mean size) in ωB97M-V, 0.85 (25%) in ωB97M(2) and 0.32 (9.4%) in CCSD(T). On the 3 that burn ligands, the mean absolute error was 1.68 eV (2.7% of the mean size) in ωB97M-V, 1.68 (2.7%) in ωB97M(2) and 0.32 (2.1%) in CCSD(T) (on the 1 that gave a value). No scored case had Rh or Ir. The double hybrid ωB97M(2) can break down on Ni and Co complexes: it gives 4.0 eV for Ni(CO)4 → Ni + 4 CO, over twice CCSD(T)'s 1.9. No scored case had Co.", "enthalpy_at_25_°C_eV": {"ωB97M-V": 14.96, "ωB97M(2)": 15.68}}}, "doses": [{"dose": "Co(acac)3", "sum": "Co(acac)3(g) + 2 Si* → CoSi2(s) + 9/5 CH2CCCCH2(g) + 6/5 CH2CCCCH* + 51/10 H2(g) + 6 O*", "steps": [{"step": "Co(acac)3(g) → Co(acac)3*", "rev-vdW-DF2": [-1.95, 0.0, 3.6, 3.6, 3.6], "r²SCAN+rVV10": [-2.53, 0.0, 3.6, 3.6, 3.6], "optB88-vdW": [-2.01, 0.0, 3.6, 3.6, 3.6], "RPBE": [1.55, 1.55, -22.6, -19.7, -17.7]}, {"step": "Co(acac)3* → Co(acac)2* + acac*", "note": "Its top is the highest of several saddles.", "rev-vdW-DF2": [-2.16, 0.74, 6.7, 8.0, 9.0], "r²SCAN+rVV10": [-2.03, 0.64, 7.8, 8.9, 9.7], "optB88-vdW": [-2.11, 0.67, 7.5, 8.7, 9.6], "RPBE": [-1.95, 0.45, 9.8, 10.6, 11.2], "bonds_at_the_saddle": "Co–O 3.01 Å", "log10_prefactor": 14.6}, {"step": "Co(acac)2* → Co(acac)* + acac*", "rev-vdW-DF2": [-1.63, 0.94, 3.5, 5.3, 6.5], "r²SCAN+rVV10": [-1.48, 0.51, 8.1, 9.1, 9.7], "optB88-vdW": [-1.41, 0.9, 4.0, 5.6, 6.8], "RPBE": [-1.59, 0.23, 11.1, 11.5, 11.8], "bonds_at_the_saddle": "Co–O 2.28 Å", "log10_prefactor": 13.6}, {"step": "Co(acac)* → Co(CH3C(O)CC(CH3)O)* + H*", "note": "Its top is the highest of several saddles.", "rev-vdW-DF2": [-0.03, 0.65, 6.7, 7.8, 8.6], "r²SCAN+rVV10": [-0.09, 0.73, 5.8, 7.1, 8.0], "optB88-vdW": [0.02, 0.7, 6.1, 7.4, 8.2], "RPBE": [-0.14, 0.53, 8.0, 8.9, 9.6], "bonds_at_the_saddle": "C–H 1.11 Å", "log10_prefactor": 13.5}, {"step": "Co(CH3C(O)CC(CH3)O)* → Co* + CH3C(O)CC(CH3)O*", "rev-vdW-DF2": [-0.48, 0.37, 8.7, 9.4, 9.9], "r²SCAN+rVV10": [-0.53, 0.36, 8.7, 9.4, 9.9], "optB88-vdW": [-0.57, 0.3, 9.3, 9.9, 10.3], "RPBE": [-0.43, 0.15, 10.9, 11.2, 11.5], "bonds_at_the_saddle": "Co–C 2.70 Å", "log10_prefactor": 12.6}, {"step": "acac* → CH3C(O)CC(CH3)O* + H*", "times": "2", "rev-vdW-DF2": [0.21, 0.66, 8.1, 9.1, 9.8], "r²SCAN+rVV10": [0.15, 0.7, 7.6, 8.6, 9.4], "optB88-vdW": [0.2, 0.67, 7.9, 8.9, 9.7], "RPBE": [0.23, 0.73, 7.3, 8.4, 9.2], "bonds_at_the_saddle": "C–H 1.88 Å", "log10_prefactor": 14.8}, {"step": "CH3C(O)CC(CH3)O* → CH3CCC(CH3)O* + O*", "times": "3", "rev-vdW-DF2": [-0.99, 0.58, 7.4, 8.4, 9.2], "r²SCAN+rVV10": [-1.04, 0.54, 7.8, 8.8, 9.5], "optB88-vdW": [-1.01, 0.68, 6.2, 7.5, 8.4], "RPBE": [-1.11, 0.47, 8.6, 9.4, 10.0], "bonds_at_the_saddle": "C–O 1.72 Å", "log10_prefactor": 13.5}, {"step": "CH3CCC(CH3)O* → CH3CCCCH3* + O*", "times": "3", "rev-vdW-DF2": [-0.79, 0.74, 4.8, 6.1, 7.0], "r²SCAN+rVV10": [-0.84, 0.65, 5.8, 6.9, 7.6], "optB88-vdW": [-0.82, 0.85, 3.7, 5.2, 6.2], "RPBE": [-0.79, 1.11, 0.9, 2.8, 4.2], "bonds_at_the_saddle": "C–O 1.54 Å", "log10_prefactor": 12.6}, {"step": "CH3CCCCH3* → CH3CCCCH2* + H*", "times": "3", "rev-vdW-DF2": [0.08, 0.54, 7.4, 8.2, 8.7], "r²SCAN+rVV10": [-0.12, 0.38, 9.2, 9.6, 10.0], "optB88-vdW": [0.07, 0.65, 6.2, 7.2, 7.9], "RPBE": [0.29, 0.95, 3.1, 4.6, 5.7], "bonds_at_the_saddle": "C–H 1.56 Å", "log10_prefactor": 12.9}, {"step": "CH3CCCCH2* → CH2CCCCH2* + H*", "times": "3", "rev-vdW-DF2": [0.37, 0.73, 6.2, 7.3, 8.0], "r²SCAN+rVV10": [0.3, 0.74, 6.0, 7.2, 8.0], "optB88-vdW": [0.51, 0.88, 4.5, 5.9, 6.9], "RPBE": [0.69, 1.02, 3.0, 4.7, 5.9], "bonds_at_the_saddle": "C–H 1.72 Å", "log10_prefactor": 13.6}, {"step": "CH2CCCCH2* → CH2CCCCH* + H*", "times": "6/5", "rev-vdW-DF2": [0.18, 0.6, 7.4, 8.4, 9.0], "r²SCAN+rVV10": [0.01, 0.55, 8.0, 8.8, 9.4], "optB88-vdW": [0.26, 0.67, 6.7, 7.8, 8.6], "RPBE": [0.29, 0.75, 5.9, 7.1, 8.0], "bonds_at_the_saddle": "C–H 1.73 Å", "log10_prefactor": 13.7}, {"step": "CH2CCCCH2* → CH2CCCCH2(g)", "times": "9/5", "rev-vdW-DF2": [3.3, 3.3, -14.8, -8.8, -4.6], "r²SCAN+rVV10": [3.72, 3.72, -19.3, -12.5, -7.8], "optB88-vdW": [3.14, 3.14, -13.1, -7.4, -3.4], "RPBE": [1.86, 1.86, 0.5, 3.9, 6.2], "log10_prefactor": 20.2}, {"step": "2 H* → H2*", "times": "51/10", "rev-vdW-DF2": [0.13, 0.34, 10.7, 11.4, 11.8], "r²SCAN+rVV10": [0.29, 0.49, 9.2, 10.1, 10.7], "optB88-vdW": [0.09, 0.34, 10.7, 11.4, 11.8], "RPBE": [0.07, 0.31, 11.1, 11.7, 12.1], "bonds_at_the_saddle": "H–H 1.38 Å", "log10_prefactor": 14.4}, {"step": "H2* → H2(g)", "times": "51/10", "rev-vdW-DF2": [0.39, 0.39, 11.3, 11.8, 12.2], "r²SCAN+rVV10": [0.52, 0.52, 9.9, 10.7, 11.2], "optB88-vdW": [0.36, 0.36, 11.6, 12.1, 12.4], "RPBE": [0.22, 0.22, 13.0, 13.1, 13.1], "log10_prefactor": 15.3}, {"step": "Co* → Co(s)", "reaction_energy_eV": {"rev-vdW-DF2": 1.18, "r²SCAN+rVV10": 1.08, "optB88-vdW": 1.07, "RPBE": 1.26}}, {"step": "1/2 Co(s) + Si* → 1/2 CoSi2(s)", "times": "2", "reaction_energy_eV": {"rev-vdW-DF2": -0.68, "r²SCAN+rVV10": -0.55, "optB88-vdW": -0.61, "RPBE": -0.56}}]}, {"dose": "SiH3N(CH3)2", "sum": "2 SiH3N(CH3)2(g) + 6/5 CH2CCCCH* + 6 O* → 2 CH3NCH2(g) + 6 CO(g) + 29/5 H2(g) + 2 Si*", "steps": [{"step": "SiH3N(CH3)2(g) → SiH3N(CH3)2*", "times": "2", "rev-vdW-DF2": [-0.93, 0.0, 5.0, 4.9, 4.9], "r²SCAN+rVV10": [-1.09, 0.0, 5.0, 4.9, 4.9], "optB88-vdW": [-0.97, 0.0, 5.0, 4.9, 4.9], "RPBE": [0.11, 0.11, -2.1, -1.7, -1.3]}, {"step": "SiH3N(CH3)2* → SiH2N(CH3)2* + H*, with no saddle by assumption", "times": "2", "note": "Many starts of SiH3N(CH3)2* fell apart as they relaxed on the learned potential PET-MAD, so the simulation lets it split and rejoin with no saddle, beside any path that has one. DFT didn't test that.", "reaction_energy_eV": {"rev-vdW-DF2": -0.78, "r²SCAN+rVV10": -0.95, "optB88-vdW": -0.68, "RPBE": -0.63}}, {"step": "SiH2N(CH3)2* → SiHN(CH3)2* + H*", "times": "2", "rev-vdW-DF2": [0.04, 0.11, 13.0, 13.1, 13.1], "r²SCAN+rVV10": [-0.06, 0.08, 13.0, 13.1, 13.1], "optB88-vdW": [0.09, 0.15, 13.0, 13.1, 13.1], "RPBE": [-0.33, 0.0, 13.0, 13.1, 13.1], "bonds_at_the_saddle": "Si–H 2.18 Å", "log10_prefactor": 14.0}, {"step": "SiHN(CH3)2* → SiN(CH3)2* + H*", "times": "2", "rev-vdW-DF2": [-0.36, 0.18, 11.6, 11.8, 12.0], "r²SCAN+rVV10": [-0.58, 0.03, 13.0, 13.1, 13.1], "optB88-vdW": [-0.2, 0.25, 10.8, 11.2, 11.5], "RPBE": [-0.34, 0.08, 12.7, 12.8, 12.8], "bonds_at_the_saddle": "Si–H 2.28 Å", "log10_prefactor": 13.5}, {"step": "SiN(CH3)2* → N(CH3)2* + Si*", "times": "2", "rev-vdW-DF2": [0.08, 1.02, 0.7, 2.6, 3.9], "r²SCAN+rVV10": [0.09, 1.17, -0.9, 1.3, 2.8], "optB88-vdW": [-0.02, 0.94, 1.5, 3.3, 4.5], "RPBE": [0.49, 1.4, -3.3, -0.7, 1.1], "bonds_at_the_saddle": "N–Si 2.41 Å", "log10_prefactor": 11.6}, {"step": "CH2CCCCH* → CH2CCC* + CH*", "times": "6/5", "rev-vdW-DF2": [0.23, 1.3, 0.3, 2.6, 4.3], "r²SCAN+rVV10": [0.05, 1.39, -0.7, 1.8, 3.6], "optB88-vdW": [0.2, 1.17, 1.7, 3.8, 5.3], "RPBE": [0.09, 1.16, 1.7, 3.8, 5.3], "bonds_at_the_saddle": "C–C 2.39 Å", "log10_prefactor": 14.0}, {"step": "CH2CCC* → CH2C* + C2*", "times": "6/5", "rev-vdW-DF2": [0.79, 1.68, -3.9, -0.9, 1.3], "r²SCAN+rVV10": [0.79, 1.7, -4.2, -1.1, 1.1], "optB88-vdW": [0.6, 1.6, -3.0, -0.2, 1.9], "RPBE": [0.72, 1.64, -3.5, -0.6, 1.5], "bonds_at_the_saddle": "C–C 2.31 Å", "log10_prefactor": 13.9}, {"step": "N(CH3)2* → CH3NCH2* + H*", "times": "2", "rev-vdW-DF2": [0.29, 1.18, 1.3, 3.3, 4.7], "r²SCAN+rVV10": [0.25, 1.14, 1.8, 3.7, 5.0], "optB88-vdW": [0.23, 1.27, 0.3, 2.5, 4.0], "RPBE": [0.12, 1.19, 1.3, 3.2, 4.6], "bonds_at_the_saddle": "C–H 1.58 Å", "log10_prefactor": 13.7}, {"step": "CH3NCH2* → CH3NCH2(g)", "times": "2", "rev-vdW-DF2": [1.89, 1.89, -1.8, 1.5, 3.9], "r²SCAN+rVV10": [2.09, 2.09, -3.9, -0.2, 2.4], "optB88-vdW": [1.98, 1.98, -2.7, 0.8, 3.2], "RPBE": [1.13, 1.13, 6.4, 8.3, 9.6], "log10_prefactor": 18.2}, {"step": "CH2C* → CHC* + H*", "times": "6/5", "rev-vdW-DF2": [0.41, 1.16, 2.1, 4.0, 5.4], "r²SCAN+rVV10": [0.14, 0.96, 4.3, 5.8, 6.9], "optB88-vdW": [0.56, 1.36, 0.0, 2.3, 3.9], "RPBE": [0.53, 1.21, 1.6, 3.6, 5.1], "bonds_at_the_saddle": "C–H 1.55 Å", "log10_prefactor": 14.3}, {"step": "CHC* → C2* + H*", "times": "6/5", "rev-vdW-DF2": [0.43, 1.29, 0.8, 3.1, 4.6], "r²SCAN+rVV10": [0.31, 1.4, -0.4, 2.0, 3.7], "optB88-vdW": [0.41, 1.31, 0.6, 2.9, 4.5], "RPBE": [0.49, 1.3, 0.7, 2.9, 4.5], "bonds_at_the_saddle": "C–H 1.61 Å", "log10_prefactor": 14.4}, {"step": "C2* → 2 C*", "times": "12/5", "rev-vdW-DF2": [0.64, 1.59, -3.5, -0.6, 1.4], "r²SCAN+rVV10": [0.49, 1.84, -6.2, -2.8, -0.5], "optB88-vdW": [0.66, 1.55, -3.1, -0.3, 1.7], "RPBE": [0.55, 1.69, -4.5, -1.5, 0.7], "bonds_at_the_saddle": "C–C 2.17 Å", "log10_prefactor": 13.3}, {"step": "CH* + O* → HCO*", "times": "6", "rev-vdW-DF2": [1.52, 1.95, -7.4, -3.8, -1.3], "r²SCAN+rVV10": [1.79, 2.25, -10.7, -6.5, -3.6], "optB88-vdW": [1.5, 1.96, -7.5, -3.9, -1.4], "RPBE": [1.47, 2.02, -8.1, -4.4, -1.8], "bonds_at_the_saddle": "C–O 1.76 Å", "log10_prefactor": 13.3}, {"step": "HCO* → CO* + H*", "times": "6", "rev-vdW-DF2": [-0.49, 0.72, 6.4, 7.7, 8.6], "r²SCAN+rVV10": [-0.57, 0.77, 6.0, 7.3, 8.3], "optB88-vdW": [-0.44, 0.79, 5.8, 7.2, 8.2], "RPBE": [-0.67, 0.61, 7.6, 8.7, 9.4], "bonds_at_the_saddle": "C–H 1.13 Å", "log10_prefactor": 14.1}, {"step": "CO* → CO(g)", "times": "6", "rev-vdW-DF2": [1.72, 1.72, -1.8, 1.2, 3.3], "r²SCAN+rVV10": [1.85, 1.85, -3.2, 0.1, 2.4], "optB88-vdW": [1.71, 1.71, -1.7, 1.3, 3.4], "RPBE": [1.39, 1.39, 1.7, 4.1, 5.8], "log10_prefactor": 16.3}, {"step": "C* + H* → CH*", "times": "24/5", "rev-vdW-DF2": [-0.91, 0.87, 4.3, 5.9, 7.0], "r²SCAN+rVV10": [-0.86, 1.02, 2.8, 4.7, 6.0], "optB88-vdW": [-0.91, 0.89, 4.2, 5.8, 6.9], "RPBE": [-0.96, 0.9, 4.0, 5.7, 6.8], "bonds_at_the_saddle": "C–H 1.75 Å", "log10_prefactor": 13.6}, {"step": "2 H* → H2*", "times": "29/5", "values": "as above"}, {"step": "H2* → H2(g)", "times": "29/5", "values": "as above"}]}]}, "competing_reactions": {"fastest_steps_of_each_reactant_and_ligand": {"Co(acac)3*": [{"step": "Co(acac)3* → Co(acac)2* + acac*", "values": "as above"}, {"step": "Co(acac)3* → Co(CH3C(O)CC(CH3)O)(acac)2* + H*", "rev-vdW-DF2": [-1.05, 0.71, 6.9, 8.0, 8.8], "r²SCAN+rVV10": [-1.36, 0.66, 7.4, 8.4, 9.2], "optB88-vdW": [-1.01, 0.81, 5.8, 7.1, 8.0], "RPBE": [-0.85, 0.96, 4.2, 5.8, 6.9], "bonds_at_the_saddle": "C–H 1.66 Å", "log10_prefactor": 14.3}, {"step": "Co(acac)3* → Co(acac)3(g)", "rev-vdW-DF2": [1.95, 1.95, 2.0, 5.7, 8.2], "r²SCAN+rVV10": [2.53, 2.53, -4.2, 0.5, 3.8], "optB88-vdW": [2.01, 2.01, 1.4, 5.2, 7.8], "RPBE": [-1.55, 0.0, 13.0, 13.1, 13.1], "log10_prefactor": 22.8}], "SiH3N(CH3)2*": [{"step": "SiH3N(CH3)2* → SiH2N(CH3)2* + H*, with no saddle by assumption", "values": "as above"}, {"step": "SiH3N(CH3)2* → SiH2N(CH3)2* + H*", "note": "Its top is the highest of several saddles.", "rev-vdW-DF2": [-0.78, 0.11, 11.1, 11.3, 11.4], "r²SCAN+rVV10": [-0.95, 0.19, 10.2, 10.5, 10.8], "optB88-vdW": [-0.68, 0.08, 11.4, 11.5, 11.6], "RPBE": [-0.63, 0.07, 11.6, 11.7, 11.7], "bonds_at_the_saddle": "Si–H 1.52 Å", "log10_prefactor": 12.3}, {"step": "SiH3N(CH3)2* → SiH3N(CH3)2(g)", "rev-vdW-DF2": [0.93, 0.93, 9.0, 10.5, 11.5], "r²SCAN+rVV10": [1.09, 1.09, 7.3, 9.1, 10.3], "optB88-vdW": [0.97, 0.97, 8.5, 10.1, 11.2], "RPBE": [-0.11, 0.0, 13.0, 13.1, 13.1], "log10_prefactor": 18.7}], "acac*": [{"step": "acac* → CH3C(O)CC(CH3)O* + H*", "values": "as above"}, {"step": "acac* → CH3C(CH)O* + CH3CO*", "rev-vdW-DF2": [-0.03, 0.61, 7.5, 8.6, 9.4], "r²SCAN+rVV10": [-0.15, 0.64, 7.2, 8.3, 9.1], "optB88-vdW": [-0.02, 0.61, 7.6, 8.6, 9.4], "RPBE": [-0.21, 0.52, 8.5, 9.4, 10.1], "bonds_at_the_saddle": "C–C 2.16 Å", "log10_prefactor": 14.0}, {"step": "acac* → CH3CCHC(CH3)O* + O*", "rev-vdW-DF2": [-1.22, 0.56, 7.6, 8.5, 9.2], "r²SCAN+rVV10": [-1.37, 0.56, 7.5, 8.5, 9.2], "optB88-vdW": [-1.24, 0.59, 7.2, 8.2, 8.9], "RPBE": [-1.21, 0.67, 6.4, 7.5, 8.4], "bonds_at_the_saddle": "C–O 1.78 Å", "log10_prefactor": 13.4}]}, "the_precursor_alone": {"about": "One dose and purge of the precursor on the clean face at 400 °C, in rev-vdW-DF2's simulation.", "gases_given_off_less_taken_up_per_nm2": {"H2(g)": 4.2, "Co(acac)3(g)": -0.63, "CH3CCH(g)": 0.18, "C2H2(g)": 0.028}, "left_on_each_nm2": {"Si*": 7.4, "Co*": 3.8, "O*": 3.8, "CH2CCC*": 0.91, "CH2CCCCH*": 0.75, "C2*": 0.74}, "one_of_its_routes": "Co(acac)3(g) → Co* + 3 CH2CCCCH* + 6 H2(g) + 6 O*", "steps": [{"step": "Co(acac)3(g) → Co(acac)3*", "values": "as above"}, {"step": "Co(acac)3* → Co(acac)2* + acac*", "values": "as above"}, {"step": "Co(acac)2* → Co(acac)* + acac*", "values": "as above"}, {"step": "Co(acac)* → Co(CH3C(O)CC(CH3)O)* + H*", "values": "as above"}, {"step": "Co(CH3C(O)CC(CH3)O)* → Co* + CH3C(O)CC(CH3)O*", "values": "as above"}, {"step": "acac* → CH3C(O)CC(CH3)O* + H*", "times": "2", "values": "as above"}, {"step": "CH3C(O)CC(CH3)O* → CH3CCC(CH3)O* + O*", "times": "3", "values": "as above"}, {"step": "CH3CCC(CH3)O* → CH3CCCCH3* + O*", "times": "3", "values": "as above"}, {"step": "CH3CCCCH3* → CH3CCCCH2* + H*", "times": "3", "values": "as above"}, {"step": "CH3CCCCH2* → CH2CCCCH2* + H*", "times": "3", "values": "as above"}, {"step": "CH2CCCCH2* → CH2CCCCH* + H*", "times": "3", "values": "as above"}, {"step": "2 H* → H2*", "times": "6", "values": "as above"}, {"step": "H2* → H2(g)", "times": "6", "values": "as above"}]}, "by_thermodynamics": {"about": "Each reactant's most favourable overall reaction by itself or with the film, whatever its rate, among the calculated solids and this network's gases, by rev-vdW-DF2's free energy at 300 °C.", "Co(acac)3": {"reaction": "19 CoSi2(s) + Co(acac)3(g) → 20 CoSi(s) + 3 SiO2(s) + 15 SiC(s) + 21/2 H2(g)", "electronic energy, and free energy at 200, 300 and 400 °C with each gas at 1 bar, in eV": {"rev-vdW-DF2": [-18.34, -24.27, -25.04, -25.79], "r²SCAN+rVV10": [-18.77, -24.7, -25.47, -26.23], "optB88-vdW": [-19.28, -25.2, -25.98, -26.73], "RPBE": [-12.82, -18.75, -19.52, -20.28]}, "agreement": "The functionals agree on the sign at 300 °C, where they differ by up to 6.46 eV, or 27% of its mean size."}, "SiH3N(CH3)2": {"reaction": "7/4 CoSi2(s) + SiH3N(CH3)2(g) → 1/4 Si3N4(s) + 7/4 CoSi(s) + 2 SiC(s) + 9/2 H2(g)", "electronic energy, and free energy at 200, 300 and 400 °C with each gas at 1 bar, in eV": {"rev-vdW-DF2": [-1.85, -4.07, -4.39, -4.71], "r²SCAN+rVV10": [-1.9, -4.12, -4.44, -4.76], "optB88-vdW": [-1.97, -4.19, -4.51, -4.83], "RPBE": [-0.74, -2.96, -3.28, -3.61]}, "agreement": "The functionals agree on the sign at 300 °C, where they differ by up to 1.23 eV, or 30% of its mean size."}}, "decomposition_in_the_gas": {"method": "Single points in Gaussian bases in our DFT code, on PBE0-D3(BJ) structures, for the single steps that a search with the learned potential OrbMol-v2 found likeliest. Saddles have transition-state theory's rates, and bonds that break without one a ceiling, from rejoining at every collision. The rates are for 10 Pa of the vapour in 100 Pa of N2, and are forward ones alone, so less is lost where the products rejoin. Surfaces, chains and routes of several steps aren't counted, and can be far faster. Against 5 measured rates of silanes' and aluminium alkyls' eliminations at high pressure, the rates were off by a mean factor of 18.1 in ωB97M-V, 19.8 in PBE0-D3(BJ) and 86.0 in r²SCAN-D4. As free-energy barriers, in ωB97M-V, 8 differences between them of over 0.2 eV (0.68 on average) were 29% off, and 100% had the right sign. So ωB97M-V missed our pass mark (tenfold, with differences under 50% off and 85% right in sign). No transition metal's rate was checked, nor the slowing at low pressure. These rates aren't in the simulation.", "Co(acac)3": {"fastest_at_400_°C": "Co(acac)3 → Co(acac)2 + acac", "doubts": ["Some of these results are doubtful; see the notes after them."], "log10 of a ceiling on the calculated channels' forward rate per second at 200, 300 and 400 °C": {"ωB97M-V": [3.7, 6.5, 6.8], "PBE0-D3(BJ)": [6.1, 6.8, 6.8], "r²SCAN-D4": [-4.1, 0.7, 4.1], "ωB97M(2)": [-4.9, 0.1, 3.5]}, "notes_on_the_results": {"doubts": ["The fastest channel, Co(acac)3 → Co(acac)2 + acac, needs a change of spin, so its real rate may be lower by many powers of ten."]}}, "SiH3N(CH3)2": {"fastest_at_400_°C": "SiH3N(CH3)2 → SiHN(CH3)2 + H2", "log10 of the calculated channels' forward rate per second at 200, 300 and 400 °C": {"ωB97M-V": [-14.8, -9.8, -6.3], "PBE0-D3(BJ)": [-13.4, -8.7, -5.3], "r²SCAN-D4": [-12.9, -8.3, -4.9], "ωB97M(2)": [-15.8, -10.6, -7.0], "CCSD(T)": [-15.0, -10.0, -6.5]}}}}, "simulated_growth": {"about": "Simulated every 25 °C. Growth is the metal's atoms a nm² in the last cycle, and counts from 0.15. It's unlimited, as in chemical vapour deposition, if it's over 30 or if a dose of the precursor by itself still deposits over a quarter as much after 200 to 1,900 s of it, on the shared steps, which lack any traps or routes that this cycle's add. That deposit may then still be changing, by tenfold or more. What one reactant deposits otherwise is named at about that share, and etching is a net loss of the metal. Such rates assume an endless supply of gas. Self-limited growth needn't be saturated, since the cycle may clear the residues that stop a reactant by itself. A window is where growth is self-limited, the metal's share of the deposit is within 9 at.% of the film's, the precursor doesn't go on depositing with its residues, and no foreign solid is named. One is named only if it's favoured at the end of every dose (in unlimited growth, of the precursor's), among the elements and the incomplete set of compounds, nearly all binary, that were calculated. The face also has to hold over one atom a nm² of each of its foreign elements, even if only in whole ligands, so a solid may be favoured within a window too. Of several, the one that gains most for each of its atoms is named, though another may be more stable. All four functionals put every checked deposition from a halide, a carbonyl or RuO4 too far uphill, by about half of its enthalpy's mean size, so a lack of growth, or etching, may be false even where they agree.", "doubt": "The precursor's carbon has no sink in the model's main runs, so any that stays shuts the face, and limits the growth by assumption. A lack of deposition by the precursor alone, or a window's upper end, is therefore no sign that it's stable. In the other limit, if its carbon can also become graphite with no barrier, which may be too easy, the precursor alone still stops up to 650 °C in rev-vdW-DF2. Other residues, or fragments that don't reach bare C, can still shut the face, so that is no sign of stability either.", "rev-vdW-DF2": {"outcomes": {"50 to 650 °C": "no growth of CoSi2, with solid C favoured"}, "°C": [100, 150, 200, 250, 300, 350, 400], "Co in a cycle": [0.0053, 0, 0, 0, 0, 0, 0], "Si in a cycle": [0.011, 0, 0, 0, 0, 0, 0], "Co from the precursor alone, with no sink for its carbon": [0, 0, 0, 0, 0, 0, 0], "Co from the precursor alone, if its residues can form solids, and its carbon graphite, with no barrier": [0, 0, 0, 0, 0, 0.021, 0], "still_changing_in_the_last_cycle": "100 °C", "C left in broken ligands by its first dose": [13, 13, 12, 9.8, 9.7, 9.4, 8.9], "at_400_°C_where_the_cycles_give_no_growth": {"left_on_each_nm2": {"Si*": 15, "O*": 3.8, "CH2CCC*": 1.6, "C2*": 1.5}, "most_limiting_step": "None was confirmed. Making SiH3N(CH3)2* → SiH2N(CH3)2* + H* ten times faster both ways raises the growth a few cycles later from 4.1e-08 to 1.6e-07, the most of 53 tried that pile up no residue, but that gain fades. Over the last 20 of 200 more cycles the mean growth is 7.2e-09 with that haste, and 9.9e-09 without. No other step was followed so long."}}, "r²SCAN+rVV10": {"outcomes": {"50 °C": "no growth of CoSi2, with solid SiO2 favoured", "75 to 650 °C": "no growth of CoSi2, with solid C favoured"}, "°C": [100, 150, 200, 250, 300, 350, 400], "Co in a cycle": [0, 0, 0, 0, 0, 0, 0], "Si in a cycle": [0.0086, 0, 0, 0, 0, 0, 0], "Co from the precursor alone, with no sink for its carbon": [0, 0, 0, 0, 0, 0, 0], "Co from the precursor alone, if its residues can form solids, and its carbon graphite, with no barrier": [0, 0, 0, 0, 0, 0.006, 0], "C left in broken ligands by its first dose": [12, 11, 10, 9.9, 9.8, 9.6, 9.2], "at_400_°C_where_the_cycles_give_no_growth": {"left_on_each_nm2": {"Si*": 15, "O*": 4.0, "C2*": 1.6, "CH2CCC*": 1.4}, "most_limiting_step": "Co(acac)3* → Co(CH3C(O)CC(CH3)O)(acac)2* + H*, in the dose and purge of Co(acac)3. Its barrier on the bare face is 0.66 eV. Made ten times faster both ways, it raises the growth a few cycles later from 3.1e-08 to 1.5e-07, the most of 50 tried that pile up no residue. Over the last 20 of 200 more cycles the mean growth is 1.3e-07 with that haste, and 1.7e-08 without."}}, "optB88-vdW": {"outcomes": {"50 to 650 °C": "no growth of CoSi2, with solid C favoured"}, "°C": [100, 150, 200, 250, 300, 350, 400], "Co in a cycle": [0, 0, 0, 0, 0, 0, 0], "Si in a cycle": [0, 0, 0, 0, 0, 0, 0], "Co from the precursor alone, with no sink for its carbon": [0, 0, 0, 0, 0, 0, 0], "Co from the precursor alone, if its residues can form solids, and its carbon graphite, with no barrier": [0, 0, 0, 0, 0.0082, 0, 0], "still_changing_in_the_last_cycle": "75 °C", "C left in broken ligands by its first dose": [13, 12, 9.7, 9.4, 9.0, 8.8, 8.6], "at_400_°C_where_the_cycles_give_no_growth": {"left_on_each_nm2": {"Si*": 15, "O*": 4.4, "C2*": 1.8, "CH2CCC*": 0.98}, "most_limiting_step": "Co(acac)3* → Co(acac)2* + acac*, in the dose and purge of Co(acac)3. Its barrier on the bare face is 0.67 eV. Made ten times faster both ways, it raises the growth a few cycles later from 2.1e-07 to 1.9e-06, the most of 55 tried that pile up no residue. Over the last 20 of 200 more cycles the mean growth is 8.1e-07 with that haste, and 8.9e-08 without."}}, "RPBE": {"outcomes": {"50 °C": "no growth of CoSi2", "75 °C": "no growth of CoSi2, with solid SiC favoured", "100 °C": "no growth of CoSi2, with solid Si3N4 favoured", "125 to 200 °C": "no growth of CoSi2, with solid C favoured", "225 °C": "no growth of CoSi2", "250 to 425 °C": "no growth of CoSi2, with solid C favoured", "450 to 650 °C": "no growth of CoSi2"}, "°C": [100, 150, 200, 250, 300, 350, 400], "Co in a cycle": [0.045, 0, 0.0072, 0, 0, 0, 0], "Si in a cycle": [0.091, 0, 0.014, 0.0074, 0.006, 0.0057, 0.0056], "Co from the precursor alone, with no sink for its carbon": [0, 0, 0, 0, 0, 0, "etches all within reach"], "Co from the precursor alone, if its residues can form solids, and its carbon graphite, with no barrier": [0, 0, 0, 0, 0, 0, 0], "still_changing_in_the_last_cycle": "75 to 100 and 200 to 250 °C", "C left in broken ligands by its first dose": [0, 0, 0, 0, 0, 0, 0], "at_400_°C_where_the_cycles_give_no_growth": {"left_on_each_nm2": {"Si*": 15, "Co*": 1.9, "C2*": 0.66}, "most_limiting_step": "None was confirmed. Making SiH3N(CH3)2* → SiH2N(CH3)2* + H* ten times faster both ways raises the growth a few cycles later from 0.0026 to 0.016, the most of 13 tried that pile up no residue, but that gain fades. Over the last 20 of 200 more cycles the mean growth is 0.0013 with that haste, and 0.00098 without. No other step was followed so long."}}, "rev-vdW-DF2, if every adsorbate crowds every other": {"50 to 200 °C": "no growth of CoSi2, with solid C favoured", "225 to 325 °C": "no growth of CoSi2, with solid SiO2 favoured", "350 to 650 °C": "no growth of CoSi2"}}, "one_simulated_cycle": {"about": "Cycle 100 of rev-vdW-DF2's simulation at 400 °C, on each nm². Only the largest amounts are given.", "doses": [{"dose": "Co(acac)3", "gases_given_off_less_taken_up": {}, "left_after_its_purge": {"Si*": 15, "O*": 3.8, "CH2CCC*": 1.6, "C2*": 1.5}, "change_in_solids": {}}, {"dose": "SiH3N(CH3)2", "gases_given_off_less_taken_up": {}, "left_after_its_purge": {"Si*": 15, "O*": 3.8, "CH2CCC*": 1.6, "C2*": 1.5}, "change_in_solids": {}}]}, "simulated_window_up_to_400_°C": {"rev-vdW-DF2": "none", "r²SCAN+rVV10": "none", "optB88-vdW": "none", "RPBE": "none", "agreement": "No functional has one.", "rev-vdW-DF2, if every adsorbate crowds every other": "none"}}